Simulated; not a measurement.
{"formula": "Ni3CoF8", "space_group": "C222", "property": "a calculation that gave no result", "of": {"calculation": "magnetocrystalline anisotropy", "settings": {"functional": "r2SCAN", "self-consistent": false}}, "method": {"name": "magnetocrystalline anisotropy, for the crystal as relaxed in r²SCAN+U (U = 2.4 eV on Ni and 2.3 eV on Co)", "program": "dft"}, "notes": ["The remaining notes are on the crystal's structure and ground state.", "In our tests on five chlorides and bromides, the gap in r²SCAN with a U was up to 1.5 eV too narrow. We have tested no fluoride, whose gap may be several eV too narrow.", "r²SCAN+U can choose the wrong magnetic order, or give one to a crystal that really has none."], "caution": "The crystal's structure or ground state is in some doubt; see the notes after the results.", "structure": {"cell": {"a": 5.431, "b": 9.196, "c": 5.979}, "sites": [["Ni", "2a", 0, 0, 0], ["Ni", "4k", 0.25, 0.25, 0.7518], ["Co", "2d", 0, 0, 0.5], ["F", "4g", 0, 0.219, 0], ["F", "4h", 0, 0.2217, 0.5], ["F", "8l", 0.2442, 0.0311, 0.7538]], "relaxed_in": "r²SCAN+U (U = 2.4 eV on Ni and 2.3 eV on Co)", "starting_structure": "a calculated one from the Alexandria database"}, "ground_state": {"method": "r²SCAN+U", "program": "dft", "energy_above_hull_meV_per_atom": 100, "magnetic_order": "ferrimagnetic", "kind_of_order_is_decided_in_this_method": false}, "notes_on_the_results": {"notes": ["The anisotropy is not settled, since the spins' response to spin–orbit coupling comes out unstable. An unstable response may be the method's fault, or the calculated collinear order may be no minimum.", "The remaining notes are on the crystal's structure and ground state.", "The magnetic order is undecided, since the lowest states are too close to rank with confidence."]}, "run_times": {"this_calculation": ["r²SCAN single point with force-theorem magnetic anisotropy, stopped by an error, 3 runs (12 atoms, 90 k-points, spin-polarised): 50 s to 2.1 min each on 16 vCPUs (AMD EPYC), summing to 4.8 min."]}}